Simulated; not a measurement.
{"formula": "Ni2Pt6Ga", "space_group": "P4_2/mnm", "property": "relaxed structure and formation energy", "method": {"name": "r²SCAN", "program": "our DFT code", "known_error": "On magnetic metals in our tests, it missed measured formation enthalpies by 0.08 eV per atom and volumes by 2% on average. Its competing phases and elements may have used any of our builds. Put on one zero, their energies agreed within 0.13 meV per atom in nine of ten, but about one magnetic run in fifty ended in another state."}, "notes": ["A learned potential took the relaxation's first steps, and DFT finished it. No distortion of lower symmetry was looked for, except any that an order of spins or orbitals brings, so the crystal may be unstable against one.", "The values with spin–orbit coupling rest on a further run, with no atom moved and the spins started along c. All the others leave it out. In our tests on six compounds, our DFT code and VASP differed by 0.01 eV per atom on average in the coupling's effect on the formation energy.", "The hull is built from a list of measured and predicted phases of these elements, in the same method. Most of those were relaxed by a learned potential and then loosely by DFT, which in a few left the potential's cell as it was.", "In our tests the cohesive energies of 22 transition metals missed by 0.4 eV per atom on average, and a compound carries its elements' errors in proportion.", "The states at the Fermi level are averaged over about 0.1 eV.", "A label such as Pt1 counts that element's sites, in the structure's order.", "The formation energy is relative to ferromagnetic fcc Ni, fcc Pt and α-Ga.", "Our list of phases has no other structure of this formula, so none was compared.", "r²SCAN can give a metal moments that are too large, or that the real one lacks, and can choose the wrong order."], "values": {"formation_energy_eV_per_atom": -0.266, "energy_above_hull_meV_per_atom": 18, "cohesive_energy_eV_per_atom": 5.4, "band_gap_eV": 0.0, "states_at_fermi_level_per_eV_per_atom": 0.68, "unenhanced_sommerfeld_coefficient_mJ_per_K2_per_mol_of_atoms": 1.61, "density_g_per_cm3": 17.71, "volume_Å3_per_atom": 14.15, "magnetic_order": "ferromagnetic", "kind_of_order_is_decided_in_this_method": true, "net_moment_μB_per_formula_unit": 2.43, "formation_energy_with_spin_orbit_eV_per_atom": -0.249, "band_gap_with_spin_orbit_eV": 0.0, "states_at_fermi_level_with_spin_orbit_per_eV_per_atom": 0.69, "dimensions_of_bonding": 3, "is_polar": false, "nearest_neighbours_Å": {"Pt–Ga": 2.58, "Ni–Pt": 2.65}, "neighbours": {"Ni": "10 Pt (4 at 2.65, 4 at 2.67 and 2 at 2.78 Å) and 2 Ga at 2.84 Å [cuboctahedron]", "Pt1": "2 Ga at 2.58 Å, 4 Ni (2 at 2.65 and 2 at 2.78 Å) and 6 Pt (4 at 2.73 and 2 at 2.79 Å) [cuboctahedron]", "Pt2": "1 Ga at 2.62 Å, 3 Ni (1 at 2.65 and 2 at 2.67 Å) and 8 Pt at 2.73 to 2.83 Å [cuboctahedron]", "Ga": "8 Pt (4 at 2.58 and 4 at 2.62 Å) and 4 Ni at 2.84 Å [cuboctahedron]"}, "shortest_distances_of_other_pairs_Å": {"Ni–Ni": 3.92, "Ga–Ga": 3.92}, "lowest_mixture_of_other_formulas": [{"formula": "Pt3Ga", "space_group": "P4/mbm", "share_of_atoms": 0.444, "formation_energy_eV_per_atom": -0.48, "structure_is_from": "the Materials Project"}, {"formula": "NiPt2", "space_group": "I4/mmm", "share_of_atoms": 0.333, "formation_energy_eV_per_atom": -0.125, "structure_is_from": "Alexandria"}, {"formula": "NiPt", "space_group": "P4/mmm", "share_of_atoms": 0.222, "formation_energy_eV_per_atom": -0.132, "structure_is_from": "the Materials Project"}], "energy_above_that_mixture_meV_per_atom": 18}, "structure": {"cell": {"a": 8.062, "c": 3.917}, "sites": [["Ni", "4f", 0.3199, 0.3199, 0], ["Pt", "4g", 0.3529, 0.6471, 0], ["Pt", "8i", 0.0085, 0.675, 0], ["Ga", "2a", 0, 0, 0]], "relaxed_in": "r²SCAN", "before_relaxation": {"source": "a calculated one from the Alexandria database", "space_group": "P4_2/mnm", "cell": {"a": 8.123, "c": 3.955}, "sites": [["Ni", "4f", 0.3216, 0.3216, 0], ["Pt", "4g", 0.3497, 0.6503, 0], ["Pt", "8i", 0.0082, 0.6748, 0], ["Ga", "2a", 0, 0, 0]]}}, "notes_on_the_results": {"notes": ["The relaxed crystal is itself among the listed phases, one from Alexandria."]}, "run_times": {"relaxation_and_ground_state": ["The learned potential PET-OMat, first guess at the structure, which DFT may not use (18 atoms): 8 s on 4 vCPUs (AMD EPYC).", "Our DFT code, r²SCAN single point, 2 runs (18 atoms): 32 s (180 k-points, light settings) and 36 s (32 k-points, spin-polarised) on 4 vCPUs (Intel Xeon).", "Our DFT code, r²SCAN single point, 17 runs (spin-polarised): from 13 s (18 atoms, 192 k-points, light settings) to 3.8 min (72 atoms, 64 k-points, light settings) on 16 vCPUs (Intel Xeon), summing to 17 min.", "Our DFT code, r²SCAN relaxation, 2 runs (spin-polarised): 22 s (18 atoms, 160 k-points, 5 steps) and 85 s (36 atoms, 80 k-points, 4 steps) on 16 vCPUs (Intel Xeon).", "Our DFT code, r²SCAN single point with band energies (18 atoms, 324 k-points, bands at 109 k-points, spin-polarised): 78 s on 16 vCPUs (Intel Xeon).", "Our DFT code, r²SCAN single point with density of states (18 atoms, 108 k-points, 864-point k-mesh for the density of states, spin-polarised): 67 s on 16 vCPUs (Intel Xeon).", "Our DFT code, r²SCAN+SOC single point with density of states (18 atoms, 108 k-points, 864-point k-mesh for the density of states): 3.9 min on 16 vCPUs (Intel Xeon).", "Together these used 6.9 vCPU-hours."]}}